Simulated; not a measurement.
{"formula": "LaPd2Sn2", "space_group": "P4/nmm", "property": "optical response and colour of a metal", "method": {"name": "r²SCAN", "program": "dft", "known_error": "In our tests on 21 metals, its reflectance near 633 nm missed the measured one by 4 percentage points in the median, but by 19 to 28 in copper, TiN and AuAl₂, and in an earlier test by 38 in VN."}, "notes": ["The spectrum is that of independent particles, without local fields or spin–orbit coupling. The free electrons' damping isn't calculated, but taken as 0.1 eV. The transitions between bands are smeared by 0.1 eV, and their lifetimes, which would smooth peaks and dips, are left out.", "A reflectance is a flat surface's at normal incidence, and the colour is that of its mirror reflection in daylight. They and ε are means over polarisations. The film is free-standing and has that mean ε, and the sunlight is AM1.5G. The sphere is far smaller than the wavelength, and a value for a range is a mean over photon energy. The dip is the lowest clear local minimum from 390 to 750 nm, and its place is only rough.", "r²SCAN misplaces the f levels of La, so the transitions from or to them are unreliable.", "The lowest plasmon is taken as the first energy at which ε₁ rises through zero with an ε₂ under 2, or under 5 if that zero is sharp. The strongest peak of energy loss can lie far higher. Over 8 eV ε₁ often grazes zero, so the plasmon can be many eV wide, and another zero could have counted. Its energy hasn't been tested against measurement."], "caution": "The crystal's structure or ground state is in some doubt; see the notes after the results.", "values": {"unscreened_plasma_energy_of_free_electrons_eV": 4.7, "least_unscreened_plasma_energy_over_polarisations_eV": 3.8, "polarisation_of_plasmon_and_onset": "across c", "lowest_plasmon_eV": 12.29, "interband_onset_eV": null, "reflectance_percent": {"450 nm": 31, "550 nm": 53, "633 nm": 57, "650 nm": 57}, "permittivity_at_633_nm": {"ε1": -6.5, "ε2": 14}, "dip_in_reflectance": {"wavelength_nm": 450, "reflectance_percent": 31}, "interband_ε2": {"0.5 eV": 61, "0.75 eV": 34, "1 eV": 21, "1.25 eV": 19, "1.5 eV": 16, "2 eV": 13, "3 eV": 9.1, "5 eV": 7.4}, "plasmonic_quality_−ε1/ε2_at_633_nm": 0.48, "colour_CIELAB": {"L*": 77, "a*": -1, "b*": 22, "C*": 22}, "sunlight_absorbed_by_an_opaque_piece_percent": 42, "daylight_through_a_10_nm_film_percent": 42, "width_of_hyperbolic_range_eV": 0.0, "absorption_of_a_small_sphere_in_water_um2_per_um3": {"400 to 700 nm": 24, "700 to 1350 nm": 7.2}, "mean_interband_ε2_from_800_to_2500_nm": 27}, "structure": {"origin_choice": 2, "cell": {"a": 4.626, "c": 10.638}, "sites": [["La", "2c", 0.25, 0.25, 0.244], ["Pd", "2a", 0.75, 0.25, 0], ["Pd", "2c", 0.25, 0.25, 0.6289], ["Sn", "2b", 0.75, 0.25, 0.5], ["Sn", "2c", 0.25, 0.25, 0.875]], "relaxed_in": "r²SCAN", "starting_structure": "a calculated one from the Open Quantum Materials Database"}, "ground_state": {"method": "r²SCAN", "program": "dft", "energy_above_hull_meV_per_atom": 0, "magnetic_order": "none"}, "notes_on_the_results": {"notes": ["The free electrons' plasma energy is 4.70 eV (5.1 across c and 3.8 along c). The plasmon is given for light polarised across c, where the crystal conducts best. That polarisation's ε₁ first rises through zero at 2.64 eV, but with an ε₂ of 5.8 that is too damped to count as a plasmon. The lowest zero that is sharp, or has little loss, is the plasmon at 12.29 eV.", "Up to 8 eV, the mean ε₂ of the transitions between bands has a local peak of 11 at 3.4 eV. For light polarised across c, the ε₂ of the transitions between bands is already over 1 at 0.3 eV, the lowest energy that is looked at, so no onset is given. A clear window, in which it stays under 1 just above the plasmon, is looked for only where the plasmon lies under 5 eV.", "At 633 nm, by axis, ε is −8.9 + 16i across c and −1.8 + 8.7i along c. Depending on the polarisation, it reflects 63% across c and 45% along c, a contrast of 18 points.", "Between 0.5 and 5 eV, a small sphere of it in water absorbs with its most prominent peak at 2.52 eV, where its cross-section for each volume is 36 μm² per μm³ and ε is −2.3 + 6.0i for the polarisation that absorbs most. By 5 eV that cross-section has risen further, to 58. The sphere's plasmon needs ε₁ near −3.5 and a small ε₂.", "From 4.79 eV to 5.31 eV, ε₁ is negative for one polarisation and positive for another, and that is the widest of several such stretches. But to count as hyperbolic it has to be larger in size than ε₂ in both, and no such range is 0.05 eV wide. Within that stretch it comes nearest at 5.08 eV, where ε is 0.76 + 7.2i across c and −2.1 + 7.9i along c.", "The remaining notes are on the crystal's structure and ground state.", "Learned potentials relaxed some other structures of this formula and put them higher, and DFT didn't calculate them, so one may still be lower."]}, "run_times": {"this_property": ["r²SCAN single point with independent-particle optics (10 atoms, 256 k-points, 128-point k-mesh for the optics, 187 bands, k·p interpolation between the k-points): 2.3 min on 4 vCPUs (AMD EPYC)."]}}